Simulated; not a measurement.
{"formula": "HgGa4As4Se", "space_group": "R3m", "property": "point defect", "of": {"defect": "N on Se's site"}, "method": {"name": "HSE06 supercell at one k-point, with the atoms held where r²SCAN+rVV10 left them after a search in PBEsol, and corrected for its size", "program": "VASP 6.6.1, with our DFT code for the band gap and the permittivities, and pydefect 0.10.1 for the correction"}, "notes": ["Charges from +1 to −1 were calculated, in a supercell of 70 atoms whose images lie 10.7 Å apart. There, at one mean-value k-point, away from Γ, VASP relaxed ten defect structures with PBEsol, and then, with r²SCAN+rVV10, the best at each charge that the defect held. A relaxation stops, often at its first step in the second functional, once it is predicted to gain under 4 meV more in the first or 8 meV in the second, and that gain is counted. One that runs out of steps may have up to 50 meV left. The size correction (after Kumagai and Oba) uses a static permittivity of 14.7 to 15.8 by axis.", "Only the nearest neighbours are listed, so longer bonds may be left out.", "A shallow level's depth isn't the hybrid's own, since the model takes its mass and permittivity from the study in r²SCAN.", "The remaining notes are on the crystal's structure and ground state.", "Without spin–orbit coupling, a narrow gap in r²SCAN+rVV10 of a compound of Sb, Te, Hg or Tl can be too wide as well as too narrow.", "With spin–orbit coupling a gap in r²SCAN+rVV10 is usually too narrow, so it needn't be nearer the real one than the gap without."], "caution": "Some of these results are doubtful; see the notes after them.", "structure": {"cell": {"a": 4.026, "c": 50.365}, "sites": [["Hg", "3a", 0, 0, 0], ["Ga", "3a", 0, 0, 0.1949], ["Ga", "3a", 0, 0, 0.3992], ["Ga", "3a", 0, 0, 0.5925], ["Ga", "3a", 0, 0, 0.7971], ["As", "3a", 0, 0, 0.0503], ["As", "3a", 0, 0, 0.2436], ["As", "3a", 0, 0, 0.4479], ["As", "3a", 0, 0, 0.8457], ["Se", "3a", 0, 0, 0.6402]], "relaxed_in": "r²SCAN+rVV10", "starting_structure": "a calculated one, made by putting other elements into a structure from the Materials Project or the Crystallography Open Database and relaxing it with the learned potential PET-OMat"}, "values": {"host_band_gap_eV": 0.98, "stable_charges": [0, -1], "transition_levels": [{"charges": "0/-1", "above_valence_band_eV": 0.02, "below_conduction_band_eV": 0.96, "kind": "shallow acceptor"}]}, "ground_state": {"method": "r²SCAN+rVV10", "program": "our DFT code", "energy_above_hull_meV_per_atom": 17, "magnetic_order": "none"}, "notes_on_the_results": {"notes": ["VASP then ran HSE06 on two of the defect's structures and on the perfect cell, with the atoms held. Those are the states that were stable in r²SCAN or might become so, and the hybrid hasn't tested any other charge. The valence-band top is the perfect cell's highest level, moved by r²SCAN's step from its k-point to the true top, and the gap of 1.0 eV is HSE06's by our DFT code. These values leave out spin–orbit coupling, which narrows the ground state's gap by 0.11 eV.", "As the Fermi level rises through the gap, the defect's charge goes from 0 to −1. (0/−1) is shallow: no deeper state of its hole was found, and a hydrogen-like model with a calculated band mass of 0.42 free-electron masses binds it by roughly 0.024 eV. No positive state was found to be stable in the gap.", "Counting from the valence-band top, the study from r²SCAN+rVV10's energies, in the same gap, has (0/−1) shallow, about 0.024 eV from the valence-band top by a hydrogen-like model.", "At a charge of −1, it has 1 Ga at 1.90 Å and 3 Hg at 2.25 Å, where Se had 1 Ga at 2.40 Å and 3 Hg at 2.68 Å.", "In HSE06 some of the charge is in a band at a charge of 0, so that state is left out.", "These further numbers aren't settled. A state at a charge of 0 isn't counted, since some of the charge is in a band. If it is counted, then by HSE06's own states, at 0 and −1, (0/−1) lies 0.05 eV above the valence-band top. The energy of so spread a hole depends on the cell. At its one k-point, the perfect crystal's highest filled level lies 0.18 eV below the valence-band top, and the hole gains up to 0.08 eV by exchange with itself."], "on_the_method": {"known_error": "Only two deep acceptors' levels were checked, which were 0.06 and 0.13 eV deeper than measured."}}, "run_times": {"this_property": ["Our DFT code, r²SCAN single point, 2 runs (10 atoms): 11 s (49 k-points) and 15 s (196 k-points) on 4 vCPUs (AMD EPYC).", "Our DFT code, r²SCAN single point with band energies (10 atoms, 121 k-points, bands at 88 k-points): 20 s on 16 vCPUs (AMD EPYC).", "Our DFT code, r²SCAN single point with band energies (10 atoms, 121 k-points, bands at 3 k-points): 15 s on 4 vCPUs (AMD EPYC).", "Our DFT code, HSE06 single point (10 atoms, 100 k-points): 1.9 min on 16 vCPUs (AMD EPYC).", "Our DFT code, r²SCAN single point with band energies (10 atoms, 100 k-points, bands at 4 k-points): 12 s on 4 vCPUs (AMD EPYC).", "Our DFT code, r²SCAN DFPT Γ-point phonons, permittivity and Born charges with their ground state (10 atoms, 196 k-points, further k-points of its own for the field's response): 3.1 min on 16 vCPUs (AMD EPYC).", "pydefect, finite-size charge corrections, 10 runs: 2 to 3 s each on 4 vCPUs (AMD EPYC), summing to 22 s.", "Its runs, timed or not, include those on the perfect crystal, and the semilocal search for the defect's structures."]}}